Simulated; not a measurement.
{"formula": "HgZnSe2", "space_group": "I-42d", "property": "point defect", "of": {"defect": "Li on Zn's site"}, "method": {"name": "DD-RSH-CAM supercell at one k-point, with the atoms held where r²SCAN+rVV10 left them after a search in PBEsol, and corrected for its size", "program": "VASP 6.6.1, with our DFT code for the band gap and the permittivities, and pydefect 0.10.1 for the correction", "known_error": "Four deep acceptors' levels were 0.4 to 1.2 eV deeper than measured."}, "notes": ["Charges from +1 to −1 were calculated, in a supercell of 48 atoms whose images lie 11.0 Å apart. There, at one mean-value k-point, away from Γ, VASP relaxed nine defect structures with PBEsol, and then, with r²SCAN+rVV10, the best at each charge that the defect held. A relaxation stops, often at its first step in the second functional, once it is predicted to gain under 4 meV more in the first or 8 meV in the second, and that gain is counted. One that runs out of steps may have up to 50 meV left. The size correction (after Kumagai and Oba) uses a static permittivity of 14.5 to 17.3 by axis, from our DFT code's perturbation theory with r²SCAN. That functional gives this crystal a direct gap of only 0.48 eV, so the permittivity is a rough one, from a coarse k-mesh that avoids the points of high symmetry.", "This Li has no valence electron left to give once the defect's charge is −1, so at +1 the further holes are on the host's atoms. Only the nearest neighbours are listed, so longer bonds may be left out."], "caution": "Some of these results are doubtful; see the notes after them.", "structure": {"cell": {"a": 5.914, "c": 11.631}, "sites": [["Hg", "4a", 0, 0, 0], ["Zn", "4b", 0, 0, 0.5], ["Se", "8d", 0.2815, 0.25, 0.125]], "relaxed_in": "r²SCAN+rVV10", "starting_structure": "a calculated one from the Alexandria database"}, "values": {"host_band_gap_eV": 1.36, "stable_charges": [1, -1], "further_charges_may_be_stable": true, "transition_levels": [{"charges": "+1/-1", "above_valence_band_eV": 0.24, "below_conduction_band_eV": 1.12}]}, "ground_state": {"method": "r²SCAN+rVV10", "program": "our DFT code", "energy_above_hull_meV_per_atom": 17, "magnetic_order": "none"}, "notes_on_the_results": {"notes": ["Those differ slightly, which adds to the error of any difference between the runs, and can by itself fail a check.", "VASP then ran DD-RSH-CAM on three of the defect's structures and on the perfect cell, with the atoms held. Those are the states that were stable in r²SCAN or might become so, and the hybrid hasn't tested any other charge. The valence-band top is the perfect cell's highest level, moved by r²SCAN's step from its k-point to the true top, and the gap of 1.4 eV is DD-RSH-CAM's by our DFT code. These values leave out spin–orbit coupling, which narrows the ground state's gap by 0.08 eV. DD-RSH-CAM's share of exact exchange falls from 100% at short range to 11% at long range, which is the inverse of the crystal's electronic permittivity, and is half way between at 0.4 Å.", "As the Fermi level rises through the gap, the defect's charge goes from +1 to −1. (+1/−1) lies 0.24 eV above the valence-band top and 1.12 eV below the conduction-band bottom. It takes more than one electron at once (negative U), and there the charge 0 lies 0.22 eV higher by a hydrogen-like estimate.", "Counting from the valence-band top, the study from r²SCAN+rVV10's energies, in HSE06's gap of 1.0 eV, has (0/−1) shallow, about 0.02 eV from the valence-band top by a hydrogen-like model.", "At a charge of −1, it has 4 Se at 2.46 Å, where Zn had 4 Se at 2.44 Å. At a charge of +1, it has 4 Se at 2.36 to 2.49 Å, where Zn had 4 Se at 2.44 Å, and lies 0.5 Å off the site, and 2 Se atoms have moved 0.8 Å off their sites, and two Se have formed a bond of 2.44 Å.", "In DD-RSH-CAM some of the charge is in a band at a charge of 0, so that state is left out.", "At a charge of +1, DD-RSH-CAM leaves a force of 0.7 eV/Å, net of any in the perfect cell, on an atom, so that state might gain up to some tenths of an eV by relaxing.", "A charge of 0 came out stable in r²SCAN, and here its energy is only an estimate, so the level that skips it may be false.", "The remaining notes are on the crystal's structure and ground state.", "Only estimates put some other structures of this formula higher, so one may still be lower. They rest partly on a stored DFT result in our DFT code's r²SCAN, shifted by a fit to the scale of our DFT code's r²SCAN+rVV10, and partly on a structure that a learned potential relaxed, and DFT didn't.", "In r²SCAN+rVV10, a gap as narrow as this crystal's is often half the real one, or less."]}, "run_times": {"this_property": ["Our DFT code, r²SCAN DFPT permittivity and Born charges with their ground state (8 atoms, 200 k-points, further k-points of its own for the field's response): 44 s on 16 vCPUs (AMD EPYC).", "Our DFT code, RPA@r²SCAN dielectric matrix at one q-point with its ground state (8 atoms, 4 k-points, 848 empty bands, 150 eV screening cutoff): 35 s on 16 vCPUs (Intel Xeon).", "Our DFT code, DD-RSH-CAM single point (8 atoms, 75 k-points): 1.7 min on 16 vCPUs (Intel Xeon).", "Our DFT code, r²SCAN single point, 2 runs (8 atoms): 8 s (75 k-points) and 15 s (200 k-points) on 4 vCPUs (AMD EPYC).", "Our DFT code, r²SCAN single point with band energies, 2 runs (8 atoms, 147 k-points): 8 s (bands at 3 k-points) and 23 s (bands at 70 k-points) on 4 vCPUs (AMD EPYC).", "Our DFT code, HSE06 single point (8 atoms, 75 k-points): 44 s on 16 vCPUs (Intel Xeon).", "Our DFT code, r²SCAN single point with band energies (8 atoms, 5×5×5 k-mesh, bands at 4 k-points): 14 s on 4 vCPUs (Intel Xeon).", "Our DFT code, r²SCAN DFPT permittivity and Born charges with their ground state (8 atoms, 75 k-points): 23 min on 4 vCPUs (Intel Xeon).", "Our DFT code, r²SCAN DFPT Γ-point phonons with their ground state (8 atoms, 75 k-points): 12 min on 16 vCPUs (Intel Xeon).", "pydefect, finite-size charge corrections, 10 runs: 2 to 4 s each on 4 vCPUs (AMD EPYC), summing to 24 s.", "Its runs, timed or not, include those on the perfect crystal, and the semilocal search for the defect's structures."]}}